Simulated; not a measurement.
{"formula": "K2Zr(BO3)2", "space_group": "R-3m", "property": "point defect", "of": {"defect": "Si on B's site"}, "method": {"name": "r²SCAN supercell at one k-point, searched from several starting structures in PBEsol, corrected for its size, and set against HSE06's band edges", "program": "VASP 6.6.1, with our DFT code for the band edges and the permittivity, and pydefect 0.10.1 for the correction"}, "notes": ["Charges from +1 to −1 were calculated, in a supercell of 66 atoms whose images lie 10.0 Å apart. There, at one mean-value k-point, away from Γ, VASP relaxed eight defect structures with PBEsol, and then, with r²SCAN, the best at each charge that the defect held. A relaxation stops, often at its first step in the second functional, once it is predicted to gain under 4 meV more in the first or 8 meV in the second, and that gain is counted. One that runs out of steps may have up to 50 meV left. The size correction (after Kumagai and Oba) uses a static permittivity of 7.7 to 9.7 by axis.", "The remaining notes are on the crystal's structure and ground state.", "The gap in r²SCAN is typically 20 to 30% too narrow, by our tests."], "caution": "Some of these results are doubtful; see the notes after them.", "structure": {"cell": {"a": 5.297, "c": 17.456}, "sites": [["K", "6c", 0, 0, 0.21], ["Zr", "3a", 0, 0, 0], ["B", "6c", 0, 0, 0.404], ["O", "18h", 0.15, 0.85, 0.5955]], "relaxed_in": "r²SCAN", "starting_structure": "a measured one from the Crystallography Open Database"}, "values": {"host_band_gap_eV": 5.3, "stable_charges": [1, -1], "further_charges_may_be_stable": true, "transition_levels": [{"charges": "+1/-1", "above_valence_band_eV": 3.12, "below_conduction_band_eV": 2.17}], "formation_energy_with_fermi_level_at_valence_band_top_eV": {"+1": -0.95, "0": 2.27, "-1": 5.3}, "formation_energy_with_fermi_level_in_mid_gap_eV": 1.7, "growth_for_these_energies": {"favours_the_defect": "most", "chemical_potentials_from_elements_at_0_K_eV": {"Si": -0.7, "B": -0.28}, "in_equilibrium_with": ["solid KBO₂ from the Materials Project", "solid ZrB₂ from the Materials Project", "solid K₂ZrSiO₅ (structure by analogy)", "solid K₂ZrSi₂O₇ from the Materials Project"]}, "capture_of_a_carrier": {"charge_before": -1, "captures": "hole", "zero_phonon_line_eV": 3.03, "relaxation_energy_eV": 1.71, "mean_phonon_energy_meV": 91, "huang_rhys_factor": 18.9, "classical_barrier_to_nonradiative_capture_eV": 0.26, "emission_peak_if_radiative_eV": 1.33, "emission_width_at_300_K_eV": 0.95}}, "ground_state": {"method": "r²SCAN", "program": "our DFT code", "energy_above_hull_meV_per_atom": 0, "magnetic_order": "none"}, "notes_on_the_results": {"notes": ["Aligned by the mean electrostatic potential, HSE06's valence-band top lies 0.81 eV below r²SCAN's, and its conduction-band bottom 0.35 eV above r²SCAN's, whose gap is 4.13 eV with the supercell's settings. Unless it is said below, a deep level stays put while those edges move, so its depth changes by that edge's shift.", "The level (+1/−1) takes more than one electron at once, but there the charge 0 lies 0.09 eV higher, so near that a negative U isn't shown.", "At a charge of +1, it has 3 O at 1.55 Å, where B had 3 O at 1.38 Å. At a charge of −1, it has 3 O at 1.64 Å, where B had 3 O at 1.38 Å, and lies 0.7 Å off the site.", "At a charge of −1 the defect can capture a hole from the valence-band top, which frees 3.03 eV. The atoms then move, by 1.9 amu^½ Å in mass-weighted distance, and give 1.71 eV to phonons, so the emission peaks at 1.33 eV. Of that relaxation, 0.36 eV is the correction for the cell's size, mostly for the ions' polarisation beyond it. The motion and its forces are only those within the cell. By the forces that set off that motion, the phonons' mean energy is 91 meV, and so the Huang–Rhys factor is 19. That makes the band 0.93 eV wide at half its height in the cold, and 0.95 eV at 300 K. The two states' parabolas cross 0.26 eV up, which is the classical barrier to capture without light. Any error in HSE06's gap passes into these energies. This capture is at the level (0/−1), 3.03 eV above the valence-band top and 2.26 eV below the conduction-band bottom. That isn't among the levels above, since the state at a charge of 0 misses being stable by 0.09 eV where it comes nearest. In that state, with one unpaired electron and 36% of the atoms' spin on one Si, it has 3 O at 1.61 Å, where B had 3 O at 1.38 Å, and lies 0.6 Å off the site. Stiff modes rule the phonons' mean energy, so the Huang–Rhys factor is a lower bound. The hole is taken from its band's edge, though by this method it first traps itself in this crystal, by 0.45 eV, which would lower the zero-phonon line by as much. In our tests in GaN, this method's emission peaks were 0.15 to 0.9 eV too low.", "O₂ is taken as no richer than at 1000 K and 1 bar, and all else is at 0 K. With the Fermi level less than 0.95 eV above the valence-band top its energy is below zero, so it would form until it had pushed the Fermi level back.", "Only the nearest neighbours are listed, so longer bonds may be left out. HSE06 often makes so wide a gap too narrow, by a few tenths of an eV or, in the widest, by over 2 eV, so levels may lie further from one edge or both than is given, and one just inside the true gap may be missed. The edges' error also passes into the formation energies of charged states, and of those with a shallow or localised carrier."], "on_the_method": {"known_error": "Twenty donors' levels were 0.15 eV from measured ones on average, but the seven deeper than 0.1 eV were 0.4 off and the worst 1.4; formation energies were 0.5 eV off for Schottky and Frenkel pairs, nearly all in halides, and a like calculation of neutral oxygen vacancies was 0.8 eV off."}}, "run_times": {"this_property": ["Our DFT code, r²SCAN single point (11 atoms, 108 k-points): 6 s on 4 vCPUs (Intel Xeon).", "Our DFT code, HSE06 single point with band energies (11 atoms, 50 k-points, bands at 1 k-point): 9 s on 16 vCPUs (AMD EPYC).", "Our DFT code, r²SCAN single point with band energies (11 atoms, 196 k-points, bands at 4 k-points): 6 s on 4 vCPUs (Intel Xeon).", "Our DFT code, r²SCAN DFPT Γ-point phonons, permittivity and Born charges with their ground state (11 atoms, 108 k-points, further k-points of its own for the field's response): 14 s on 16 vCPUs (Intel Xeon).", "pydefect, finite-size charge corrections, 8 runs: 2 to 4 s each on 4 vCPUs (AMD EPYC), summing to 24 s.", "Its runs, timed or not, include those on the perfect crystal, and any on an element, but not those behind its hull of competing phases."]}}